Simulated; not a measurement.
{"title": "F• breaking the last Si–Si back bond of (*Si)SiF₃, on Si(100)-(2×1), with one F on each dimer atom (after 2 F₂)", "sort": "a radical's attack on the last back bond", "process": "chemical etching, by neutral molecules or atoms in a vacuum, with no ions, light or solvent", "equation": "(*Si)SiF₃ + F(g) → *Si• + SiF₄(g)", "notation": "A star marks an atom that is bound to the rest of the solid, a dot a dangling bond, and (g) one molecule or atom in the gas.", "surface": "Si(100)-(2×1), with one F on each dimer atom. Ge took the place of one of the Si atoms that bind the reacting atom to the solid. The surface had already been through (*Ge)(*Si)(*SiF)SiF + F₂(g) → (*Ge)(*Si)SiF₂ + *SiF₂. Then came (*Ge)(*Si)SiF₂ + F₂(g) → (*Si)SiF₃ + *GeF. Each earlier step gave the lowest such product that a search found, whatever its barrier.", "molecules": ["F, fluorine atom"], "series": [{"series": "A radical breaks one of a surface atom's bonds (the etchant: F; the surface: Si(100)-(2×1), with one F on each dimer atom; the site: 1; the atom's end groups: F₃; the atom's bonds to the solid: 1; the atom that the radical attacks: the reacting one; the earlier steps: 2 × F₂; the kind of bond: one to the solid)", "what_changes": "the atom's replaced neighbours", "here": "1 Ge, bond to *Si (a back bond)"}, {"series": "A radical breaks one of a surface atom's bonds (the etchant: F; the surface: Si(100)-(2×1), with one F on each dimer atom; the site: 1; the atom's end groups at first: F; the atom that the radical attacks: the reacting one; the atom's replaced neighbours: 1 Ge; the kind of bond: one to the solid; the earlier steps' gas: F₂)", "what_changes": "the number of earlier steps on that atom, and where an atom has unlike bonds the one that breaks", "here": "2, (*Si)SiF₃, bond to *Si (a back bond)"}, {"series": "A radical breaks one of a surface atom's bonds (the etchant: X; the surface: Si(100)-(2×1), with one X on each dimer atom; the site: 1; the bond: to *Si (a back bond); the atom's end groups: X₃; the atom's bonds to the solid: 1; the atom that the radical attacks: the reacting one; the earlier steps: 2 × X₂; the atom's replaced neighbours: 1 Ge)", "what_changes": "the halogen X", "here": "F"}], "method": {"slab": "The slab was cut from the bulk crystal, with 7 atomic layers and an H-capped back. The lowest 2 layers and their H are held. For this record DFT relaxed all but the 32 held atoms of the slab's 84 (GeSi₅₅H₁₆F₁₂), in a periodic cell of 10.87 by 10.87 Å at 90° (1.18 nm²) that is 25 Å high.", "dft": "Plane-wave PAW DFT, with a cutoff of 570 eV (around which the plane waves fade out), a 2×2 mesh of k-points shifted from Γ by 0.5 and 0.5 of a step, Gaussian smearing of 0.01 eV and a dipole correction. Each gas is one molecule in a box, at the same cutoff. Structures were converged on r²SCAN+rVV10's own forces, to 0.03 eV/Å unless a doubt says otherwise, by our optimiser, in which a learned potential only chooses the next point. Each energy is then a single point with a search for lower electronic states, magnetic ones included. The values in HSE06-D3(BJ), rev-vdW-DF2 and RPBE are such single points on r²SCAN+rVV10's structures, and not those methods' own minima or saddles. RPBE has no dispersion term, so can put a state that dispersion binds, as it does a large adsorbed molecule, far too high.", "search": "Paths were searched with the potential PET-MAD (PET-MAD-S 1.6, learned from r²SCAN without spin), with D3(BJ) added. From 1 choice of reacting atoms it relaxed 110 poses with the bonds half made, tried to climb from 4 of them to saddles, and drove the bonds from 10 other starts, and found 14 paths, repeats included. One of the lowest paths was then tried in DFT. A lower path, or another reaction altogether, may exist. Any barrier between the gas and the path's start wasn't searched for in DFT. Beside those counts, a second search from 22 new starts, with another learned potential, offered DFT no further path. Paths that begin after some other reaction were refused. The lowest product was also sought by a second search, from new starts.", "zero_point_terms": "They are harmonic, from the vibrations of 9 atoms at and around the reacting bonds, with all the others held.", "warnings": "The optimiser's points go through the program's interface for dynamics, which can warn of a trajectory's energy whenever the search jumps to an unrelated structure. A real change of electronic state at a given structure shows against its single point, and is then listed as a doubt."}, "known_errors": ["For five abstractions of H from silanes and germane by H or Br atoms in the gas, whose measured activation energies are 0.03 to 0.22 eV, r²SCAN+rVV10 and HSE06-D3(BJ) gave no barrier, and CCSD(T) on r²SCAN+rVV10's paths was 67% too low, so all missed our mark. The highest step of one atom's removal didn't predict the measured activation energies of eight whole etches of Si and SiO₂, and missed our mark. Three of those, all by halogens or their atoms, had a stage for which no path to a stable product was found, and the other five were off by 0.8 eV on average (about 80%).", "In a random 44 steps with a whole barrier, a harder search from another seed moved that by a mean 0.04 eV (3%), and lowered no highest saddle by over 0.05 eV, but in two it found only a barrier 0.3 or 0.5 eV (5 or 48%) higher. Of eight with a partial or stray path, it lowered one by 1.05 eV (75% of those barriers' mean). Of 11 with no barrier, it gave a saddle in one. ", "Energies are electronic ones, extrapolated to no smearing, with no zero-point, thermal or entropy terms and no spin–orbit coupling. They hold for this slab and coverage, and the slab's size wasn't varied for this case.", "A surface that earlier steps prepared may not be in its lowest form. ", "The earlier steps leave the group in a pit, where its neighbours' new atoms can press on it, and its leaving relieves that strain. "], "doubts": ["Semilocal DFT spreads an unpaired electron too widely, which usually lowers a radical's barriers, and can remove them.", "Some of these results are doubtful; see the notes after them."], "reacting_bonds": {"mechanism_searched": "The radical binds to the reacting Si atom, and the bond parts. An attack on the bond's other atom is another step.", "site_and_mechanism": "directly", "bonds_to_form": ["Si49–F85"], "bonds_to_break": ["Si49–Si41"]}, "outcome": "No barrier was found along this path. DFT followed it downhill to the reacted state. It starts 0.19 eV below the reactants apart, with the gas's nearest atom 3.0 Å from one of the surface's. The step's largest rise is from the path's end to the products apart.", "values": [{"quantity": "barrier from the path's start to its end", "definition": "No saddle was found, in r²SCAN+rVV10. The other methods didn't test that.", "eV": {"r²SCAN+rVV10": 0.0}}, {"quantity": "largest rise", "definition": "Each method's own largest rise from one state to a later one, between the reactants and the products, among the states that it calculated. In r²SCAN+rVV10 it's from the path's end to the products apart.", "eV": {"r²SCAN+rVV10": 0.53, "HSE06-D3(BJ)": 0.43, "rev-vdW-DF2": 0.37, "RPBE": 0.0}, "agreement": "The slab's 3 methods with dispersion span 0.16 eV, or 30% of r²SCAN+rVV10's value.", "zero_point_term_to_add_eV": {"r²SCAN+rVV10": -0.02}}, {"quantity": "reaction energy", "definition": "The energy of the products apart less that of the reactants apart. It's negative where the step releases energy. The surface after was relaxed from this path's end, and may not be in its lowest form.", "eV": {"r²SCAN+rVV10": -4.18, "HSE06-D3(BJ)": -4.11, "rev-vdW-DF2": -4.43, "RPBE": -5.01}, "agreement": "The slab's 3 methods with dispersion agree on the sign, and span 0.32 eV, or 8% of r²SCAN+rVV10's value. RPBE, without dispersion, has the same sign as r²SCAN+rVV10.", "zero_point_term_to_add_eV": {"r²SCAN+rVV10": 0.05}}, {"quantity": "reaction energy before anything leaves", "definition": "The energy of the path's end less that of the reactants apart.", "eV": {"r²SCAN+rVV10": -4.71, "HSE06-D3(BJ)": -4.55, "rev-vdW-DF2": -4.8, "RPBE": -4.73}, "agreement": "The slab's 3 methods with dispersion agree on the sign, and span 0.25 eV, or 5% of r²SCAN+rVV10's value. RPBE, without dispersion, has the same sign as r²SCAN+rVV10.", "zero_point_term_to_add_eV": {"r²SCAN+rVV10": 0.07}}, {"quantity": "desorption energy of what leaves", "definition": "The energy of the products apart less that of the path's end. It includes the surface's relaxation afterwards, and no barrier to it was searched for.", "eV": {"r²SCAN+rVV10": 0.53, "HSE06-D3(BJ)": 0.43, "rev-vdW-DF2": 0.37, "RPBE": -0.27}, "agreement": "The slab's 3 methods with dispersion agree on the sign, and span 0.16 eV, or 30% of r²SCAN+rVV10's value. RPBE, without dispersion, has the opposite sign to r²SCAN+rVV10.", "zero_point_term_to_add_eV": {"r²SCAN+rVV10": -0.02}}], "notes": ["A separate search over sites and conformers found no product of this equation alone that lies more than 0.05 eV below this path's."], "states": {"about": "All of these are r²SCAN+rVV10's, unless a key names another method. An atom's number is its place in the cell, and a bonded neighbour is any atom within about 1.3 times the sum of the covalent radii, which at a saddle can be a mere contact. Energies count from the surface before the step, with any arriving gas far away. Bader's charges are left out where their basins were doubtful, and on a slab with covalent bonds between like atoms, where their signs can mislead. Löwdin's are on another scale, and are too positive by the electrons that their orbitals miss, as their mean shows. Atoms' moments are Hirshfeld's. A slab's gap and edges are those of the whole thin slab at its k-points, surface states and underside included, so they aren't the material's own. Those points omit Γ, so they can overstate even the slab's gap, and serve only to compare states. Where a molecule has no bound empty level, its LUMO is a state of its box. The dipole is the whole cell's, and is positive where its positive end is on top.", "in_order": [{"state": "the surface before the step", "is": "a minimum", "lengths_Å": {"Si49–Si41": 2.33}, "bonded_neighbours_Å": {"Si41": "Si49 2.33, Si50 2.35, Si34 2.36, Si37 2.36", "Si49": "F73 1.57, F81 1.60, F83 1.60, Si41 2.33"}, "loewdin_charges_e": {"Si41": -0.1, "Si49": 1.7, "mean of all atoms": 0.05}, "gap_eV": {"r²SCAN+rVV10": 1.62, "HSE06-D3(BJ)": 2.08}, "band_edges_from_the_vacuum_eV": {"r²SCAN+rVV10": {"highest_filled": -6.91, "lowest_empty": -5.29}, "HSE06-D3(BJ)": {"highest_filled": -7.3, "lowest_empty": -5.23}}, "dipole_e_Å": -1.1}, {"state": "the arriving gas", "is": "an atom of F", "bonded_neighbours_Å": {"F85": "none"}, "loewdin_charges_e": {"F85": 0.0, "mean of all atoms": 0.0}, "moments_muB": {"molecule": 1.0, "F85": 1.0}}, {"state": "the path's start", "is": "no minimum, but the point from which DFT's free relaxation began, as the potential's search placed it", "energy_eV": -0.19, "lengths_Å": {"Si49–F85": 3.45, "Si49–Si41": 2.34}}, {"state": "the path's end", "is": "a minimum", "energy_eV": -4.71, "lengths_Å": {"Si49–F85": 1.56, "Si49–Si41": 4.54}, "bonded_neighbours_Å": {"Si41": "Si37 2.32, Si50 2.32, Si34 2.34", "Si49": "F85 1.56, F73 1.56, F83 1.56, F81 1.57", "F85": "Si49 1.56"}, "loewdin_charges_e": {"Si41": 0.08, "Si49": 2.14, "F85": -0.46, "mean of all atoms": 0.05}, "moments_muB": {"cell": 1.0, "Si41": 0.5}, "gap_eV": {"r²SCAN+rVV10": 0.8, "HSE06-D3(BJ)": 1.14}, "dipole_e_Å": -0.94}, {"state": "the surface after the step", "is": "a minimum", "bonded_neighbours_Å": {"Si41": "Si37 2.32, Si50 2.33, Si34 2.34"}, "loewdin_charges_e": {"Si41": 0.08, "mean of all atoms": 0.04}, "moments_muB": {"cell": 1.0, "Si41": 0.5}, "gap_eV": {"r²SCAN+rVV10": 0.81, "HSE06-D3(BJ)": 1.14}, "band_edges_from_the_vacuum_eV": {"r²SCAN+rVV10": {"highest_filled": -6.27, "lowest_empty": -5.47}, "HSE06-D3(BJ)": {"highest_filled": -6.53, "lowest_empty": -5.39}}, "dipole_e_Å": -0.97}, {"state": "the leaving gas", "is": "a molecule of SiF₄", "lengths_Å": {"Si49–F85": 1.56}, "bonded_neighbours_Å": {"Si49": "F83 1.56, F85 1.56, F81 1.56, F73 1.56", "F85": "Si49 1.56"}, "loewdin_charges_e": {"Si49": 2.19, "F85": -0.47, "mean of all atoms": 0.06}, "homo_lumo_gap_eV": {"r²SCAN+rVV10": 10.51, "HSE06-D3(BJ)": 11.53}}]}, "structures": {"about": "Positions in Å of the reacting groups and the atoms that hold them, with the vacuum along +z. The minima and saddles are r²SCAN+rVV10's. The slab is periodic in its plane, so two bonded atoms may be printed a cell apart.", "the path's start": "Si34 2.75 8.22 12.45; Si37 5.33 5.41 12.39; Si41 4.14 6.89 13.80; Si49 2.81 6.58 15.71; Si50 6.01 7.74 14.94; F73 3.42 5.74 16.87; F81 1.27 6.25 15.47; F83 2.75 8.11 16.17; F85 1.40 6.80 18.85", "the path's end": "Si34 2.72 8.17 12.46; Si37 5.41 5.42 12.30; Si41 4.19 6.82 13.69; Si49 1.41 5.91 17.16; Si50 5.94 7.66 14.98; F73 2.23 4.62 17.46; F81 0.24 5.55 16.17; F83 2.33 7.00 16.52; F85 0.81 6.44 18.49"}, "notes_on_the_results": {"doubts": ["The program warned of the electronic state or energy of the path's end (changed spin)."]}, "run_times": ["r²SCAN+rVV10 relaxation, with the learned potential PET-MAD choosing the steps, 12 runs (80 to 85 atoms): 34 to 2,141 s each on 16 vCPUs (AMD EPYC, Intel Xeon).", "r²SCAN+rVV10 single point, with a search for lower electronic states, 14 runs (80 to 85 atoms): 53 to 502 s each on 16 vCPUs (AMD EPYC, Intel Xeon).", "search for the lowest product with the learned potential PET-MAD and D3(BJ), 3 runs (82 to 85 atoms): 63 to 468 s each on 16 vCPUs (AMD EPYC).", "r²SCAN+rVV10 relaxation of a molecule in the DFT code, with the learned potential PET-MAD choosing the steps, 4 runs (1 to 5 atoms): 16 to 25 s each on 8 vCPUs (AMD EPYC).", "r²SCAN+rVV10 single point of a molecule in the DFT code, with a search for lower electronic states, 4 runs (1 to 5 atoms): 18 to 22 s each on 8 vCPUs (AMD EPYC).", "relaxations with the learned potential PET-MAD and D3(BJ) (84 atoms): 234 s on 8 vCPUs (AMD EPYC).", "search for the step's paths with the learned potential PET-MAD and D3(BJ) (85 atoms): 987 s on 16 vCPUs (AMD EPYC).", "starts for a second search with the learned potential PET-MAD and D3(BJ) (85 atoms): 156 s on 8 vCPUs (AMD EPYC).", "searches for saddles and their ends with a learned potential, and not DFT (85 atoms): 17 s on one shared H100.", "r²SCAN+rVV10 search for saddles and their ends in the DFT code, with the learned potential PET-MAD choosing the steps (85 atoms): 2,303 s on 16 vCPUs (AMD EPYC).", "first guesses at the step's saddles with the learned potential PET-MAD and D3(BJ) (85 atoms): 176 s on 16 vCPUs (AMD EPYC).", "relaxations with a learned potential, and not DFT (80 atoms): 7 s on one shared H100.", "checks of the proposed structures with the learned potential PET-MAD and D3(BJ) (85 atoms): 23 s on 8 vCPUs (Intel Xeon).", "rev-vdW-DF2 single point of a molecule in the DFT code, with a search for lower electronic states, 2 runs (1 to 5 atoms): 17 s each on 8 vCPUs (AMD EPYC).", "RPBE single point of a molecule in the DFT code, with a search for lower electronic states, 2 runs (1 to 5 atoms): 8 to 10 s each on 8 vCPUs (AMD EPYC).", "HSE06-D3(BJ) single point of a molecule in the DFT code, with a search for lower electronic states, 2 runs (1 to 5 atoms): 10 to 16 s each on 8 vCPUs (AMD EPYC).", "rev-vdW-DF2 single point, with a search for lower electronic states (84 atoms): 39 s on 16 vCPUs (AMD EPYC).", "RPBE single point, with a search for lower electronic states (84 atoms): 44 s on 16 vCPUs (AMD EPYC).", "HSE06-D3(BJ) single point, with a search for lower electronic states (84 atoms): 14 s on one H200.", "rev-vdW-DF2 single points on 2 structures in the DFT code, with a search for lower electronic states (85 atoms): 307 s on 16 vCPUs (AMD EPYC).", "RPBE single points on 2 structures in the DFT code, with a search for lower electronic states (85 atoms): 115 s on 16 vCPUs (AMD EPYC).", "HSE06-D3(BJ) single points on 2 structures in the DFT code, with a search for lower electronic states (85 atoms): 27 s on one H200.", "r²SCAN+rVV10 force constants by finite differences in the DFT code, 3 runs (80 to 85 atoms): 352 to 1,482 s each on 16 vCPUs (AMD EPYC, Intel Xeon).", "r²SCAN+rVV10 force constants by finite differences in the DFT code, 2 runs (1 to 5 atoms): 24 to 86 s each on 8 vCPUs (AMD EPYC)."]}